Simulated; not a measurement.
{"formula": "CaP2S6", "space_group": "C2/c", "property": "spin–orbit splittings at the band edges", "method": {"name": "r²SCAN with spin–orbit coupling", "program": "dft", "known_error": "In our tests on 11 semiconductors with no atom heavier than tellurium, r²SCAN's split-off energies were typically 5% under the measured ones (in Carrier and Wei, arXiv:cond-mat/0403409), while its gaps are usually too narrow, and its spin splittings have had only one test against measurement (Sakano et al., arXiv:1205.3005)."}, "notes": ["The bands, and so the gap, were made self-consistent with spin–orbit coupling, with no atom moved.", "The crystal has an inversion, which with time reversal keeps every level twofold, so no band's spins are split.", "Coordinates of k are in the reciprocal axes of the conventional cell.", "The remaining notes are on the crystal's structure and ground state.", "The gap in r²SCAN is typically 20 to 30% too narrow, by our tests."], "values": {"r²SCAN_gap_without_the_coupling_eV": 2.43, "r²SCAN_gap_with_the_coupling_eV": 2.43, "valence_top_at": "zone-boundary point k = (0, 1, 0)", "conduction_bottom_at": "zone-boundary point k = (0, 1, 0)", "valence_spin_splitting_meV": 0, "valence_spin_splitting_coefficient_α_eV_Å": 0, "conduction_spin_splitting_meV": 0, "conduction_spin_splitting_coefficient_α_eV_Å": 0}, "structure": {"cell": {"a": 12.207, "b": 12.173, "c": 5.93, "beta": 103.18}, "sites": [["Ca", "4e", 0, 0.1313, 0.25], ["P", "8f", 0.21, 0.4216, 0.2524], ["S", "8f", 0.1209, 0.0803, 0.6998], ["S", "8f", 0.134, 0.2908, 0.0971], ["S", "8f", 0.1469, 0.434, 0.5568]], "relaxed_in": "r²SCAN", "starting_structure": "a calculated one from the Alexandria database"}, "ground_state": {"method": "r²SCAN", "program": "dft", "energy_above_hull_meV_per_atom": 90, "magnetic_order": "none"}, "notes_on_the_results": {"notes": ["Without the coupling, neither edge is a threefold level that lies clear of the other bands, so no split-off energy is given."]}, "run_times": {"this_property": ["r²SCAN+SOC single point with band energies (18 atoms, 24 k-points, with a search for the band edges over many further k-points): 14 s on 16 vCPUs (AMD EPYC)."]}}